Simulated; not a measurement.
{"formula": "Sr3CaNi", "space_group": "P2_1/m", "property": "magnetic ground state among collinear orders", "method": {"name": "r²SCAN", "program": "dft", "known_error": "On metals of V to Ni other than oxides and halides in our tests, it told rightly whether a magnet has a net moment or is an antiferromagnet in 82 of 96, made strong magnets' net moments 14% too large on average, and gave moments to 13 of 22 that have no magnetic order. Its competing phases and elements may have used any of our builds. Put on one zero, their energies agreed within 0.13 meV per atom in nine of ten, but about one magnetic run in fifty ended in another state."}, "notes": ["The moments are spins alone, and a site's is that within a sphere whose radius is about 0.4 of its atom's shortest bond.", "Plain r²SCAN's moments in the antiferromagnetic metals that we tested were about right where the measured ones are large, but 1 to 2 μB too high where those are about 2 μB or less. Plain r²SCAN also gives moments, small or large, to many metals that have no magnetic order."], "caution": "Some of these results are doubtful; see the notes after them.", "values": {"magnetic_order": "antiferromagnetic", "kind_of_order_is_decided_in_this_method": false, "net_moment_μB_per_formula_unit": 0.0, "site_moments_μB": {"Ni": [0.36, -0.36]}}, "structure": {"cell": {"a": 9.983, "b": 4.142, "c": 10.916, "beta": 105.55}, "sites": [["Sr", "2e", 0.0362, 0.25, 0.1838], ["Sr", "2e", 0.5979, 0.25, 0.7429], ["Sr", "2e", 0.7543, 0.25, 0.4457], ["Ca", "2e", 0.3176, 0.25, 0.9268], ["Ni", "2e", 0.4537, 0.25, 0.4757]], "relaxed_in": "r²SCAN", "starting_structure": "a calculated one from the Alexandria database"}, "ground_state": {"method": "r²SCAN", "program": "dft", "energy_above_hull_meV_per_atom": 89}, "notes_on_the_results": {"notes": ["By their coarse meshes of k-points, the list's energies can be several meV off.", "The magnetic order is undecided, since the lowest states are too close to rank with confidence. One of them has a net moment of 0.4 μB per formula unit, and the values are for another. Spins are parallel out to 8.28 Å, and opposed in all of the Ni–Ni pairs at 9.44 Å and in all at 9.98 Å. The spins form alternating (1 0 −1) layers, 8.3 Å apart.", "This is the lowest state found from 16 collinear starts. The list's distances and energies, per Ni, are from rougher runs with fewer k-points, on the structure relaxed from parallel spins. With the two compared states relaxed and with the full k-points, this state lies 16.0 meV per Ni below the state that is the list's zero. The list leaves out further states, from +15.8 up."]}}